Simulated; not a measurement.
{"step": "MoCl4* + SiI3* → MoCl3* + SiClI3*", "face": "hexagonal MoSi₂(10-11)", "about": "Part of a network of reactions for the thermal atomic layer deposition of MoSi2 on itself. The slab was cut from the crystal at rev-vdW-DF2's lattice (a = 4.612, c = 6.600 Å), and is 6.8 Å thick, with its lowest 45% of atoms held and Si outermost. In rev-vdW-DF2 it had the lowest surface energy, by only 0.7%, of 24 endings of 6 low-index faces that aren't polar, each in its smallest cell, at chemical potentials midway between those of the film's equilibria with its two neighbouring solids. In rev-vdW-DF2's tests of this slab with Cl, CO and an adatom, a finer k-mesh than the energies' moved an energy of adsorption by up to 0.02 eV (1.5%), a wider cell (where the site was the same) by 0.02 eV (1.3%), and more held layers by 0.03 eV (2.0%), where the percentages are of those energies' mean size. The solid MoSi2 of a cycle's reactions is the usual form, against which this one's static energy is +0.028 eV an atom in rev-vdW-DF2. The film is taken to be this form of the crystal, though it may grow in another, or be amorphous.", "method": "Plane-wave PAW DFT in our DFT code. rev-vdW-DF2 made the structures and vibrations, from starts that learned potentials proposed, and r²SCAN+rVV10, optB88-vdW and RPBE are single points on those structures. optB88-vdW is close kin to rev-vdW-DF2, so their agreement shows little, and RPBE has no dispersion, so it binds large fragments too weakly. A star marks what is adsorbed. Each fragment is alone in its cell on a clean face, where a film that grows is crowded and rough. Energies are electronic, with no zero-point energy unless they say so. The slab is Mo18Si42, with its lowest 27 atoms held, in a cell of 1.07 nm² by 27.5 Å, with a dipole correction. Its k-mesh is 2×2 shifted for structures and 3×3 for energies, which are extrapolated from a Gaussian smearing of 0.2 eV. Each energy had a search for lower electronic states. rev-vdW-DF2's also tested for a magnet, and the other methods have spin only where it found one. Wavenumbers are with the slab held still, so by the reduced mass the stretch of a bond to one of its atoms is too low, by up to about half where that atom is much the lighter. Reactants and products are each at their lowest found, and apart, from runs that aren't among those timed here. For a metal complex that any cycle doses, a whole silane, H2, O2, O3 and N2O, that is only among the forms in which it lands from the gas. Atoms count as bonded within 1.22 times the sum of their covalent radii plus 0.1 Å, and hollows of different stacking aren't told apart.", "search": "The learned potential PET-MAD began 36 scans and 80 guesses with the bonds half made, and refined the lowest, which it also tried at 24 other places. Another learned potential climbed from 32 copies of the lowest tops. DFT tried 4 of the lowest paths, and a lower one may exist. Moves between sites and conformers are taken to be faster than the step. One calculator jumped between all these structures, which is the likely cause of any warning on its trajectory's energy.", "known_errors": ["Against 15 barriers of small molecules on Ru, Rh, Ir and NiAl, derived from measurements (three are those of functionals that match molecular beams, one of them RPBE), the mean absolute error was 0.41 eV (46% of the mean size) in rev-vdW-DF2, 0.50 (55%) in r²SCAN+rVV10, 0.35 (39%) in optB88-vdW and 0.16 (18%) in RPBE. On average rev-vdW-DF2 put the 7 from the gas 0.56 eV (77%) too low, the 5 splittings on the surface 0.29 eV (31%) too low and the 3 recombinations 0.28 eV (22%) too high. In rev-vdW-DF2, 29 differences between them of over 0.2 eV (0.87 on average) were 58% off, and 86% had the right sign. So rev-vdW-DF2 missed our pass mark (0.2 eV and 25%, with differences under 50% off and 85% right in sign). RPBE met it. Trends between faces are barely tested. No measured case had a halogen, a precursor or a large ligand, or was on Mo or a silicide.", "In all 26 whole reactions that were checked against tabulated enthalpies (of metal halides, carbonyls and RuO₄), all four methods put the way from the gaseous precursor to the film too far uphill, by a mean 1.6 to 1.9 eV a molecule (47% to 57% of the mean size). Their spread doesn't show this error, and how it's shared among the steps is unknown.", "A random 162 steps were searched again on PET-MAD alone, about three times as hard and from another seed. In rev-vdW-DF2 its top was over 0.1 eV lower (about 14% of a typical barrier) in 24, and that much higher in 11. Only 10 of the lower ones were converged saddles that lead to the products, and those were at most 0.5 eV lower.", "As a test of the program alone, VASP made r²SCAN+rVV10 single points on the same structures for 1099 steps of smaller fragments without spin. Its barriers differed from our DFT code's by a mean 0.004 eV (0.6% of their mean size), and by at most 0.03."], "outcome": "The top is a saddle that was converged on DFT's forces, with a negative curvature along its mode. DFT relaxations from its two sides gave the structures before and after it. Those could stop at 0.05 eV/Å, so either may be a shelf and no true minimum.", "top_above_the_reactants_eV": {"rev-vdW-DF2": 1.63, "r²SCAN+rVV10": 1.81, "optB88-vdW": 1.44, "RPBE": 1.25, "range": "0.56 eV, 37% of their mean size (0.37 eV without RPBE)"}, "rates": {"about": "By transition-state theory, at kT/h over the highest in free energy of the top and the two sides, with no tunnelling, diffusion or count of equivalent paths. Where two fragments meet, a constant is per site, and is to be multiplied by both coverages. The adsorbate's atoms vibrate harmonically on a rigid slab, with imaginary modes and those under 50 cm⁻¹ raised to that, which understates the entropy of what is loosely bound.", "°C": [200, 300, 400], "forward": {"rev-vdW-DF2_zero_point_change_to_the_top_eV": 0.0, "rev-vdW-DF2_prefactor_over_the_top_at_300_°C_per_s": "5.3e+12", "log10_rate_constant_per_s": {"rev-vdW-DF2": [-4.7, -1.6, 0.5], "r²SCAN+rVV10": [-6.5, -3.2, -0.8], "optB88-vdW": [-2.6, 0.1, 2.0], "RPBE": [-0.6, 1.7, 3.4], "range": [5.9, 4.9, 4.2], "range_without_RPBE": [3.9, 3.3, 2.8]}}, "backward": {"rev-vdW-DF2_zero_point_change_to_the_top_eV": -0.02, "rev-vdW-DF2_prefactor_over_the_top_at_300_°C_per_s": "5.6e+12", "log10_rate_constant_per_s": {"rev-vdW-DF2": [0.0, 2.2, 3.8], "r²SCAN+rVV10": [-0.7, 1.7, 3.4], "optB88-vdW": [-0.5, 1.8, 3.5], "RPBE": [-2.8, -0.1, 1.9], "range": [2.8, 2.3, 1.9], "range_without_RPBE": [0.7, 0.5, 0.4]}}}, "in_rev-vdW-DF2": {"apart": {"MoCl4*": "Mo to 1 Mo and 3 Si; Cl to 1 Si; Cl to 1 Mo and 1 Si", "SiI3*": "Si to 1 Mo and 2 Si; I to 1 Si; I to 1 Mo and 1 Si", "MoCl3*": "Mo to 2 Mo and 3 Si; Cl to 1 Si; Cl to 1 Mo and 1 Si", "SiClI3*": "no bond to the slab"}, "along_the_path": {"before": {"eV_against_the_top_on_the_structures_mesh": -1.06, "parting_Mo1–Cl3_Å": 2.87, "forming_Cl3–Si7_Å": 3.83, "bonded": "Mo to 2 Mo and 3 Si; Cl to 1 Mo; Cl to 2 Si; Cl to 1 Si; Si to 1 Si; I to 1 Si"}, "top": {"eV_against_the_top_on_the_structures_mesh": 0.0, "parting_Mo1–Cl3_Å": 3.35, "forming_Cl3–Si7_Å": 2.64, "bonded": "Mo to 2 Mo and 3 Si; Cl to 1 Mo; Cl to 1 Si (×2)"}, "after": {"eV_against_the_top_on_the_structures_mesh": -0.94, "parting_Mo1–Cl3_Å": 5.86, "forming_Cl3–Si7_Å": 2.05, "bonded": "Mo to 2 Mo and 3 Si; Cl to 1 Mo; Cl to 1 Si"}}, "at_the_top": {"bonds_to_the_slab_Å": {"Mo1–Si(s)": [2.41, 2.42, 2.47], "Mo1–Mo(s)": [3.14, 3.44], "Cl2–Mo(s)": [2.47], "Cl3–Si(s)": [2.24], "Cl5–Si(s)": [2.34]}, "own_bonds_Å": {"Mo1–Cl2": 2.4, "Mo1–Cl4": 2.34, "Mo1–Cl5": 2.73, "Cl3–Si7": 2.64, "I6–Si7": 2.47, "Si7–I8": 2.5, "Si7–I9": 2.49}, "bader_charge_e": -1.38, "bader_charges_e": {"Mo1": 0.76, "Cl2": -0.54, "Cl3": -0.66, "Cl4": -0.53, "Cl5": -0.6, "I6": -0.33, "Si7": 1.17, "I8": -0.33, "I9": -0.33}, "work_function_eV": {"clean": 5.07, "with_it": 5.04}, "d_band_centre_of_the_bonded_atoms_when_clean_eV": -0.2, "largest_move_of_a_slab_atom_Å": 1.05, "wavenumbers_cm-1": "56i 13 16 18 20 26 35 59 60 62 75 88 95 113 120 133 146 177 195 218 227 241 245 314 349 352 373", "structure_Å": "Mo1 0.00 0.00 1.00; Cl2 1.86 -1.52 1.08; Cl3 1.66 2.77 1.89; Cl4 0.03 0.02 3.34; Cl5 -1.76 2.03 1.53; I6 1.14 3.62 5.87; Si7 1.07 4.67 3.63; I8 2.96 6.22 3.14; I9 -1.11 5.76 3.12; Mo(s) -0.71 -0.96 -2.22; Mo(s) 2.28 -0.46 -1.11; Si(s) 0.28 1.26 -1.10; Si(s) -2.20 -0.27 0.07; Si(s) -0.76 -2.19 0.30; Si(s) 1.38 3.56 -0.19; Si(s) -2.73 2.36 -0.57"}}, "notes": ["SiClI3* is taken as it lands from the gas, with no full bond from its Si to the slab. A form with one may be much lower, and may be the one in which it lands on another face."], "notes_on_the_results": {"doubts": ["MoCl4* moves an atom of the slab by 0.96 Å, so it doesn't simply lie on the face as that was cut.", "SiI3* moves an atom of the slab by 0.9 Å, so it doesn't simply lie on the face as that was cut.", "MoCl3* moves an atom of the slab by 0.91 Å, so it doesn't simply lie on the face as that was cut.", "The top moves an atom of the slab by 1.05 Å, so it doesn't simply lie on the face as that was cut."]}, "run_times": ["a search for a fragment's poses with the learned potential PET-MAD (65 atoms): 830 s on 16 vCPUs (Intel Xeon).", "a search for a step's saddles with the learned potential PET-MAD (69 atoms): 2,974 s on 16 vCPUs (AMD EPYC).", "rev-vdW-DF2 search for a saddle and its ends in our DFT code, with the learned potential PET-MAD choosing the steps, 2 runs (69 atoms): 732 to 3,269 s each on 16 vCPUs (Intel Xeon).", "rev-vdW-DF2 relaxation of a slab in our DFT code (60 atoms): 35 s on 16 vCPUs (Intel Xeon).", "rev-vdW-DF2 single point on a slab in our DFT code, with a search for lower electronic states, 3 runs (60 to 69 atoms): 16 to 394 s each on 16 vCPUs (AMD EPYC, Intel Xeon).", "r²SCAN+rVV10 single point on a slab in our DFT code, with a search for lower electronic states, 2 runs (60 to 69 atoms): 78 to 108 s each on 16 vCPUs (AMD EPYC, Intel Xeon).", "optB88-vdW single point on a slab in our DFT code, with a search for lower electronic states, 2 runs (60 to 69 atoms): 38 to 60 s each on 16 vCPUs (AMD EPYC, Intel Xeon).", "RPBE single point on a slab in our DFT code, with a search for lower electronic states, 2 runs (60 to 69 atoms): 20 to 62 s each on 16 vCPUs (AMD EPYC, Intel Xeon).", "searches for saddles and their ends with a learned potential, and not DFT (69 atoms): 39 s on one shared H100.", "rev-vdW-DF2 force constants of an adsorbate by finite differences in our DFT code, 2 runs (69 atoms): 516 to 1,026 s each on 16 vCPUs (AMD EPYC, Intel Xeon)."]}